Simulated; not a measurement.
{"formula": "BaAl2O4", "space_group": "P6_3", "property": "refractive index and optical absorption", "method": {"name": "r²SCAN by independent particles, moved to HSE06's gap, without excitons, local fields, phonons or spin–orbit coupling", "program": "dft", "known_error": "In our tests on 54 crystals with direct gaps over 1.2 eV, it missed the refractive index measured below the gap by 3% on average, while Abbe numbers were about a quarter too high, and absorption near the edge was often only half the measured."}, "notes": ["The remaining notes are on the crystal's structure and ground state.", "The gap in r²SCAN is typically 20 to 30% too narrow, by our tests."], "values": {"refractive_index_at_long_wavelengths": 1.66, "electronic_permittivity": 2.76, "refractive_index_at_589_nm": 1.68, "birefringence_at_long_wavelengths": 0.002, "birefringence_at_589_nm": 0.002, "abbe_number": 58, "onset_of_direct_absorption_at_1_per_μm_eV": 6.61, "onset_above_band_gap_eV": 0.81, "onset_of_direct_absorption_at_10_per_μm_eV": 7.24, "direct_absorption_at_589_nm_per_μm": 0, "efficiency_of_an_ideal_solar_cell_0.5_μm_thick_by_direct_absorption_percent": 0.0}, "structure": {"cell": {"a": 10.458, "c": 8.789}, "sites": [["Ba", "2a", 0, 0, 0], ["Ba", "6c", 0.0077, 0.5009, 0.0121], ["Al", "2b", "1/3", "2/3", 0.2018], ["Al", "2b", "1/3", "2/3", 0.8009], ["Al", "6c", 0.1539, 0.3281, 0.7048], ["Al", "6c", 0.1552, 0.3311, 0.3181], ["O", "2b", "1/3", "2/3", 1.0013], ["O", "6c", -0.0031, 0.8197, 0.7342], ["O", "6c", -0.0004, 0.3136, 0.8006], ["O", "6c", 0.1112, 0.3212, 0.5114], ["O", "6c", 0.1818, 0.6846, 0.7439], ["O", "6c", 0.1792, 0.5009, 0.2565]], "relaxed_in": "r²SCAN", "starting_structure": "a measured one from the Crystallography Open Database"}, "measured": ["The measured optical gap is about 6.5 eV, at 10 K, by ultraviolet excitation spectroscopy, on a powder, taken here to be of the form with space group P6_3 (Rodrigues et al., Journal of Solid State Chemistry, 2010).", "A measured optical gap includes the effect of vibrations, which usually narrow it, by as much as 1 eV in the widest gaps. The exciton's binding lowers it too, and only some calculations include that. It can lie above a calculated one where the gap is indirect or forbidden, or where it is read from a Tauc plot, which depends on the kind of transition that is assumed."], "ground_state": {"method": "r²SCAN", "program": "dft", "energy_above_hull_meV_per_atom": 0, "magnetic_order": "none"}, "notes_on_the_results": {"notes": ["Every transition is moved up by 1.04 eV, which makes the least direct gap 5.85 eV, as in HSE06. The band gap in HSE06 is 5.80 eV, and without phonons nothing is absorbed between the two.", "The transition across r²SCAN's least direct gap, at Γ, is forbidden or nearly so: its Kane energy 2|p|²/m is under 0.01 eV. The first transition at that point whose mean Kane energy is 1 eV or more lies 0.75 eV higher.", "Direct absorption that is under 1 per μm, but can still matter in a thick piece, begins at the least direct gap of 5.85 eV.", "Some polarisation reaches 1 per μm at 6.56 eV, and at 6.67 eV all of them do, a spread of 0.10 eV. By axis, it is first reached at 6.67 eV across c and 6.56 eV along c.", "Up to 13 eV, the mean ε₂, smoothed, has a peak of 3.6 at 10.1 eV.", "The onsets share the error of HSE06's gap. In our tests on crystals other than halides to which it gave 4 to 6 eV, HSE06 missed 14 measured band gaps by 0.4 eV on average, nearly always too narrow, and 28 edges of absorption by as much, either way."]}, "run_times": {"this_property": ["HSE06 single point with band energies (56 atoms, 12 k-points, bands at 1 k-point): 42 s on 32 vCPUs (AMD EPYC).", "r²SCAN single point with independent-particle optics, 2 runs (56 atoms, 36 k-points): 40 s (1 k-point for the optics, 148 empty bands) and 20 min (214 empty bands) on 16 vCPUs (AMD EPYC).", "Together these used 5.8 vCPU-hours."]}}